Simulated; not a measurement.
{"formula": "Sr4Al3Si", "space_group": "Pmm2", "property": "magnetic ground state among collinear orders", "method": {"name": "r²SCAN", "program": "dft", "known_error": "On metals with no moment on V to Ni or in an f shell in our tests, it told rightly whether a magnet has a net moment or is an antiferromagnet in 4 of 7, gave moments to 7 of 18 that have no magnetic order, and made weak magnets' moments several times too large. Its competing phases and elements may have used any of our builds. Put on one zero, their energies agreed within 0.13 meV per atom in nine of ten, but about one magnetic run in fifty ended in another state."}, "caution": "Some of these results are doubtful; see the notes after them.", "structure": {"cell": {"a": 4.411, "b": 4.824, "c": 12.085}, "sites": [["Sr", "1a", 0, 0, 0], ["Sr", "1b", 0, 0.5, 0.4965], ["Sr", "1c", 0.5, 0, 0.2761], ["Sr", "1d", 0.5, 0.5, 0.7891], ["Al", "1a", 0, 0, 0.7007], ["Al", "1b", 0, 0.5, 0.1943], ["Al", "1c", 0.5, 0, 0.5836], ["Si", "1d", 0.5, 0.5, 0.0752]], "relaxed_in": "r²SCAN", "starting_structure": "a calculated one from the Alexandria database"}, "values": {"magnetic_order": "ferromagnetic", "kind_of_order_is_decided_in_this_method": false, "net_moment_μB_per_formula_unit": 0.47, "magnetisation_T": 0.021, "spin_polarisation_at_fermi_level_percent": -6, "list_of_orders": [{"order": "parallel spins", "energy_meV_per_magnetic_atom": 0}, {"order": "no moments", "energy_meV_per_magnetic_atom": 4.2}]}, "ground_state": {"method": "r²SCAN", "program": "dft", "energy_above_hull_meV_per_atom": 51}, "notes_on_the_results": {"notes": ["By their coarse meshes of k-points, the list's energies can be several meV off.", "The polarisation is averaged over about 0.1 eV, and is negative since it favours the minority spin.", "The magnetic order is undecided, since no order with opposed spins was tried. The values are for parallel spins. The moment lies between the atoms. DFT often gives a metal weak moments that the real one lacks, so this one's may not be real.", "This is the lowest state found from two collinear starts. The list's distances and energies, per magnetic atom, are from rougher runs with fewer k-points, on the structure relaxed from parallel spins. With the full k-points, and relaxed only where that promised a gain, the best other state lies 0.4 meV per magnetic atom higher. Most of the moment lies outside the spheres of the atoms that count as magnetic, so these energies aren't couplings between those atoms' spins. The atoms that count as magnetic here are half of the Sr and 2/3 of the Al."]}}